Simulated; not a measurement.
{"formula": "Na2PbI4", "space_group": "Cmmm", "property": "refractive index and optical absorption", "method": {"name": "r²SCAN+rVV10 by independent particles, moved to HSE06's gap, without excitons, local fields, phonons or spin–orbit coupling", "program": "dft", "known_error": "In our tests on 54 crystals with direct gaps over 1.2 eV, it missed the refractive index measured below the gap by 3% on average, while Abbe numbers were about a quarter too high, and absorption near the edge was often only half the measured."}, "notes": ["If p, d or f levels of Pb and I form a band edge, spin–orbit coupling mixes them, which can shrink the spread between polarisations.", "The onsets share the error of HSE06's gap. In our tests on ten halides of Tl or Pb, HSE06 without spin–orbit coupling missed the measured gap by 0.3 eV on average, either way.", "In our tests on five halides of Tl or Pb, HSE06's gap with the coupling was 0.4 to 1.0 eV narrower than the measured one.", "Coordinates of k are in the reciprocal axes of the conventional cell.", "The remaining notes are on the crystal's structure and ground state.", "Without spin–orbit coupling, the gap in r²SCAN+rVV10 of a halide of Tl or Pb is typically about 10% too narrow.", "With spin–orbit coupling a gap in r²SCAN+rVV10 is usually too narrow, so it needn't be nearer the real one than the gap without."], "caution": "Some of these results are doubtful; see the notes after them.", "values": {"refractive_index_at_long_wavelengths": 2.13, "electronic_permittivity": 4.55, "refractive_index_at_589_nm": 2.25, "refractive_index_at_589_nm_by_polarisation": {"along a": 2.24, "along b": 2.24, "along c": 2.26}, "birefringence_at_long_wavelengths": 0.016, "birefringence_at_589_nm": 0.023, "abbe_number": 13, "onset_of_direct_absorption_at_1_per_μm_eV": 3.75, "onset_above_band_gap_eV": 0.19, "onset_of_direct_absorption_at_10_per_μm_eV": 4.14, "direct_absorption_at_589_nm_per_μm": 0, "efficiency_of_an_ideal_solar_cell_0.5_μm_thick_by_direct_absorption_percent": 0.4}, "structure": {"cell": {"a": 8.981, "b": 12.824, "c": 4.543}, "sites": [["Na", "4e", 0.25, 0.25, 0], ["Pb", "2c", 0.5, 0, 0.5], ["I", "4g", 0.2434, 0, 0], ["I", "4j", 0, 0.2481, 0.5]], "relaxed_in": "r²SCAN+rVV10", "starting_structure": "a calculated one from the Alexandria database"}, "ground_state": {"method": "r²SCAN+rVV10", "program": "dft", "energy_above_hull_meV_per_atom": 2, "magnetic_order": "none"}, "notes_on_the_results": {"notes": ["Every transition is moved up by 0.38 eV, which makes the least direct gap 3.74 eV, as in HSE06. The band gap in HSE06 is 3.57 eV, and without phonons nothing is absorbed between the two.", "The transition across r²SCAN+rVV10's least direct gap, at the zone-boundary point k = (0.5, 0.5, 0), is allowed: its Kane energy 2|p|²/m is 1.32 eV, as a mean over polarisations (3.1 along a, 0.82 along b and 0.00 along c).", "Some polarisation reaches 1 per μm at 3.74 eV, and at 4.07 eV all of them do, a spread of 0.34 eV. By axis, it is first reached at 3.74 eV along a, 3.78 eV along b and 4.07 eV along c.", "Up to 11 eV, the mean ε₂, smoothed by 0.1 eV, has peaks of 10 at 4.7 eV and 5.7 at 8.0 eV.", "Spin–orbit coupling, which is left out, narrows the least direct gap by 0.70 eV, and may move the onsets by as much. A solar cell's efficiency could be far from this one."]}, "run_times": {"this_property": ["HSE06 single point with band energies (7 atoms, 36 k-points, bands at 7 k-points): 23 s on 16 vCPUs (AMD EPYC).", "r²SCAN+rVV10 single point with independent-particle optics (7 atoms, 72 k-points, 36-point k-mesh for the optics, 95 bands, k·p interpolation between the k-points): 97 s on 4 vCPUs (Intel Xeon).", "r²SCAN+rVV10 single point with independent-particle optics (7 atoms, 72 k-points, 1 k-point for the optics, 18 empty bands): 30 s on 4 vCPUs (Intel Xeon).", "Together these used 15 vCPU-minutes."]}}